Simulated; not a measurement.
{"formula": "RbTl2VF6", "space_group": "P2_1/c", "property": "magnetic ordering temperature, exchange couplings and magnons", "method": {"name": "r²SCAN+U (U = 1 eV on V) fit to collinear orders' energies, with a classical Monte Carlo", "program": "The DFT code and UppASD 6.0.2", "known_error": "On oxides and fluorides with a U it was mostly too low, and came within a quarter of the measured ordering temperature for 7 of 9 in our first test but only 1 of 11 in a second, where it gave 0.1 to 2 times the measured one, and it was far too high for a ferromagnetic iodide."}, "notes": ["These values belong to the calculated collinear order, which may well not be the real one, and another order would have others.", "The couplings are from the energies of collinear orders, with the relaxed crystal held. 17 runs were made, in cells of up to 40 atoms. The k-meshes have 12 to 24 points.", "The Curie–Weiss temperature is much rougher than an ordering temperature, and can have the wrong sign where couplings compete.", "A coupling's neighbours are the number of such pairs that an atom of its first site has, on average.", "With the same couplings, quantum spins S would have mean-field and Curie–Weiss temperatures (S + 1)/S times as large as these classical ones.", "With a U the couplings and magnons may still be too strong. Classical spins order too low, which can hide that in the temperature.", "The values leave out spin–orbit coupling.", "The remaining notes are on the crystal's structure and ground state.", "In our tests on five chlorides and bromides, the gap in r²SCAN with a U was up to 1.5 eV too narrow. We have tested no fluoride, whose gap may be several eV too narrow.", "r²SCAN+U can choose the wrong magnetic order, or give one to a crystal that really has none."], "caution": "The crystal's structure or ground state is in some doubt; see the notes after the results.", "values": {"curie_temperature_K": 0.46, "mean_field_temperature_K": 0.58, "curie_weiss_temperature_K": 0.58, "model_keeps_the_order": true, "magnon_bandwidth_meV": 0.24, "spin_wave_stiffness_meV_Å2": 1.0, "exchange_stiffness_pJ_per_m": 0.0, "mean_spins_with_what_they_induce_μB": {"V": 2.0}, "chief_couplings": [{"pair": "V–V", "distance_Å": 5.96, "neighbours": 2, "J_meV": 0.01}, {"pair": "V–V", "distance_Å": 6.41, "neighbours": 4, "J_meV": 0.01}, {"pair": "V–V", "distance_Å": 6.48, "neighbours": 4, "J_meV": 0.02}, {"pair": "V–V", "distance_Å": 6.9, "neighbours": 2, "J_meV": 0.0}, {"pair": "V–V", "distance_Å": 9.11, "neighbours": 4, "J_meV": 0.0}]}, "structure": {"cell": {"a": 5.965, "b": 6.898, "c": 10.975, "beta": 123.95}, "sites": [["Rb", "2a", 0, 0, 0], ["Tl", "4e", 0.2169, 0.0364, 0.7289], ["V", "2d", 0.5, 0, 0.5], ["F", "4e", 0.2087, 0.1492, 0.4969], ["F", "4e", 0.266, 0.7226, 0.9385], ["F", "4e", 0.344, 0.0663, 0.2971]], "relaxed_in": "r²SCAN+U (U = 1 eV on V)", "starting_structure": "a calculated one from the Alexandria database"}, "ground_state": {"method": "r²SCAN+U", "program": "dft", "energy_above_hull_meV_per_atom": 4, "magnetic_order": "ferromagnetic", "kind_of_order_is_decided_in_this_method": false}, "notes_on_the_results": {"notes": ["They are fitted to E = −Σ J e·e over pairs of unit vectors, so a positive J favours parallel spins. There are 6 couplings, out to 9.1 Å, which take in those of longer bonds. The fit has no separate term for one bond within that reach, at 9.12 Å, so its coupling is either missing or taken in by others. The fit misses the energies by 0.00 meV per spin, where those energies span 0.12 meV per spin.", "All of one atom's couplings add up to: V +0.15 meV.", "In the model this order is stable against every small turn, so no spiral, canting or other order lies lower.", "The magnons are from linear spin-wave theory without anisotropy. Their stiffness is the geometric mean of three principal values that run from 0.93 to 1.2 meV Å².", "The remaining notes are on the crystal's structure and ground state.", "The magnetic order is undecided, since the lowest states are too close to rank with confidence."]}, "run_times": {"this_property": ["r²SCAN+U single point, 16 runs (spin-polarised): from 10 s (40 atoms, 12 k-points) to 44 s (40 atoms, 16 k-points) on 16 vCPUs, summing to 7.2 min.", "r²SCAN+U single point (20 atoms, 24 k-points, spin-polarised): 24 s on 4 vCPUs (Intel Xeon).", "UppASD, classical Heisenberg Monte Carlo temperature scan with the model's ground state and spin waves (2 spins and 16 couplings per cell, supercells of some thousands of spins): 19 s on 16 vCPUs (AMD EPYC).", "Together these used 2.0 vCPU-hours."]}}